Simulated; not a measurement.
{"material": "amorphous Bi₃₉Ta₃₇Zr₂₄ oxide", "nominal_atomic_percent": {"Bi": 13.04, "O": 66.56, "Ta": 12.37, "Zr": 8.03}, "how_its_cells_were_made": "The learned potential PET-MAD-S 1.6 cooled 6 melts of about 101 atoms (starting temperature 4200 to 4500 K) at 92 to 99 K/ps, with its pressure corrected to DFT's, to 45% of their starting temperature, and then to 300 K in a few ps. VASP, in r²SCAN+rVV10 without spin, then relaxed each glass's atoms and volume at 0 K. Springs kept the hot anions from pairing. So fast a quench leaves more disorder than a real glass has, and the composition may really crystallise or unmix.", "cells": 6, "density": {"method": "The volume that VASP's r²SCAN+rVV10 gave after the learned potential's quench.", "known_error": "It was 4% from the measured density (root mean square) in 45 oxide glasses and dense films.", "g_per_cm3": 7.8}, "thermal_conductivity": {"method": "Calculated by the harmonic theory of Allen and Feldman, in r²SCAN+rVV10 without spin, by our plane-wave PAW DFT code. That relaxed each cell's atoms again at its volume, to 0.003 eV/Å, and found its force constants by perturbation theory, at 500 eV and Γ. They were interpolated to 4×4×4 wavevectors, with the long-ranged forces of the Born charges. A mode's diffusivity sums its couplings to the others by the heat flux, and we gave that sum's delta function a Gaussian's standard deviation of 0.96 to 1 meV, which is four spacings of the lower half of the modes. The modes have Bose–Einstein statistics, and the structure is frozen at every temperature. Anharmonicity, the long free paths of sound waves, any electrons' heat and a film's interfaces are left out.", "known_error": "It usually reads low, and it failed its check on films. For about 55 bulk oxide glasses at room temperature, it gave a median 0.8 of the measured value, and 0.65 to 1.1 for eight in ten. About a quarter of those were measured as diffusivities, which we multiplied by our own heat capacities. For 19 oxide and nitride films the median was 0.8 too, but that range was 0.5 to 1.6, and it predicted the changes between one laboratory's films no better than assuming none. In–Zn and In–Ga–Zn oxides read 0.45 to 0.75, and no oxide of Hf or Zr could be checked. Other temperatures are nearly unchecked, and the cold values can be much lower still, as Si₃N₄'s was at 100 K.", "numerical_tests": "In tests on three to fourteen oxide cells each, other k-points, a higher cutoff or HSE06 moved the value at 300 K by under 2%. Twice the atoms moved Al₂O₃'s by 2%, and SiO₂'s by −1 ± 8%. VASP's force constants, with our own sum, agreed within 3% in two cells.", "cautions": ["Some of these results are doubtful; see the notes after them."], "at_300_k_w_per_m_k": 0.66, "its_standard_error_over_the_cells": 0.02, "by_cell_at_300_k_w_per_m_k": {"1": 0.591, "2": 0.713, "3": 0.597, "4": 0.714, "5": 0.645, "6": 0.7}, "thermal_diffusivity_at_300_k_mm2_per_s": 0.295, "by_temperature_w_per_m_k": {"100 K": 0.33, "150 K": 0.453, "200 K": 0.546, "250 K": 0.612, "300 K": 0.66, "400 K": 0.719, "500 K": 0.753, "600 K": 0.773}, "notes_on_the_results": {"cautions": ["In cells 2 and 6, some interpolated modes away from Γ are imaginary, and are left out."]}}, "minimum_thermal_conductivity": {"method": "Cahill and Pohl's formula, for comparison, with the speeds of sound from Voigt's averages of VASP's r²SCAN+rVV10 elastic constants. For those a learned potential proposed how the ions follow a strain.", "known_error": "For about 75 oxides and nitrides, the value at 300 K was a median 1.0 times the measured one, and 0.7 to 1.6 for eight in ten. Such cells' Young's moduli average about a fifth under the measured ones, so the speeds are probably a tenth low.", "longitudinal_and_transverse_speeds_km_per_s": [3.73, 1.99], "at_300_k_w_per_m_k": 0.68, "at_high_temperature_w_per_m_k": 0.72}, "thermodynamics": {"method": "Our harmonic sums over the same r²SCAN+rVV10 modes of our DFT code, at constant volume.", "known_error": "They weren't checked against measurements. They leave out anharmonicity, expansion, the glass transition and the configurational entropy.", "heat_capacity_j_per_g_k": {"100 K": 0.135, "150 K": 0.191, "200 K": 0.233, "250 K": 0.264, "300 K": 0.287, "400 K": 0.316, "500 K": 0.332, "600 K": 0.342}, "vibrational_entropy_at_300_k_j_per_k_and_mole_of_atoms": 23.0, "zero_point_energy_mev_per_atom": 63.0}, "vibrations": {"method": "Our sums over the same harmonic r²SCAN+rVV10 modes and Allen–Feldman diffusivities of our DFT code, with the cells pooled. A participation ratio is 1 where all atoms share a mode's energy equally.", "known_error": "They weren't checked against measurements. In four cells of various glasses, VASP's wavenumbers agreed within about 5 cm⁻¹ (root mean square). So small a cell describes the lowest band poorly, and overstates a localised mode's participation ratio.", "columns": ["per cent of the modes", "their mean diffusivity in mm²/s", "per cent of the conductivity at 300 K", "their mean participation ratio at Γ", "per cent of the infrared intensity at Γ, by the Born charges of every cell"], "by_wavenumber_per_cm": {"0 to 50": [4.3, 0.508, 9.4, 0.16, 0.5], "50 to 100": [11.1, 0.315, 15.0, 0.21, 2.0], "100 to 150": [9.6, 0.278, 11.3, 0.3, 2.9], "150 to 200": [8.6, 0.258, 9.2, 0.35, 4.7], "200 to 250": [8.4, 0.279, 9.3, 0.35, 7.1], "250 to 300": [8.0, 0.291, 8.8, 0.35, 11.4], "300 to 350": [7.1, 0.298, 7.6, 0.33, 11.4], "350 to 400": [6.6, 0.285, 6.4, 0.31, 9.2], "400 to 450": [6.4, 0.275, 5.5, 0.29, 10.0], "450 to 500": [5.6, 0.269, 4.3, 0.27, 8.1], "500 to 550": [5.0, 0.287, 3.7, 0.25, 7.4], "550 to 600": [4.5, 0.28, 3.0, 0.23, 6.7], "600 to 650": [4.2, 0.278, 2.5, 0.22, 7.5], "650 to 700": [3.0, 0.301, 1.8, 0.21, 4.3], "700 to 750": [2.2, 0.316, 1.2, 0.2, 2.6], "750 to 800": [1.8, 0.205, 0.6, 0.16, 1.6], "800 to 850": [2.0, 0.118, 0.3, 0.11, 1.5], "850 to 900": [1.2, 0.05, 0.1, 0.06, 0.9], "900 to 950": [0.4, 0.025, 0.0, 0.04, 0.3]}}, "dielectric_response": {"method": "Perturbation theory in r²SCAN+rVV10 by our DFT code, on a shifted 2×2×2 mesh, with the ions' part from the harmonic modes at Γ. One soft mode can dominate that part in a cell, so these are medians over every cell.", "known_error": "These weren't themselves checked against measurements. In 356 oxide cells both constants were a median 2% above those of a method in VASP, whose static constant erred by about 25% against measured oxides. That one was 1.6 to 1.8 times too high for five of nine films with much La or Zr, and only 0.4 to 0.6 of the four highest measured constants, those of Nb₂O₅, SrTa₂O₆, LaLuO₃ and a bismuth borate.", "electronic_dielectric_constant": 4.89, "static_dielectric_constant": 30.2, "mean_born_charges_e": {"Bi": 4.37, "O": -2.62, "Ta": 5.93, "Zr": 5.35}}, "run_times": ["r²SCAN+rVV10 relaxation, perturbation theory with a field and Allen–Feldman sums in our DFT code, 6 runs (96 to 102 atoms): 571 to 707 s each on 16 vCPUs (AMD EPYC)."]}